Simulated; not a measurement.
{"formula": "TaO(PO4)", "space_group": "Pnma", "property": "band gap", "method": {"name": "HSE06, without phonons or spin–orbit coupling, but for the values that name the coupling", "program": "dft"}, "notes": ["The change that spin–orbit coupling makes to the gap is from HSE06 made self-consistent with it.", "Coordinates of k are in the reciprocal axes of the conventional cell."], "structure": {"cell": {"a": 11.329, "b": 5.366, "c": 6.721}, "sites": [["Ta", "4c", 0.0625, 0.25, 0.1684], ["P", "4c", 0.346, 0.25, 0.9724], ["O", "4a", 0, 0, 0], ["O", "4c", 0.215, 0.25, 0.0295], ["O", "4c", 0.4186, 0.25, 0.1647], ["O", "8d", 0.1278, 0.5155, 0.3533]], "relaxed_in": "r²SCAN", "starting_structure": "a calculated one from the Materials Project"}, "values": {"band_gap_eV": 4.6, "gap_type": "direct", "valence_top_at": "Γ", "conduction_bottom_at": "Γ", "least_direct_gap_eV": 4.6, "band_gap_with_spin_orbit_eV": 4.55, "least_direct_gap_with_spin_orbit_eV": 4.55}, "ground_state": {"method": "r²SCAN", "program": "dft", "energy_above_hull_meV_per_atom": 0, "band_gap_eV": 3.56, "band_gap_with_spin_orbit_eV": 3.5, "magnetic_order": "none"}, "notes_on_the_results": {"notes": ["The valence bands are as high at the zone-boundary point k = (0.5, 0, 0.5), to within 0.01 eV.", "The remaining notes are on the crystal's structure and ground state.", "The crystal's relaxation began in space group P2_1/m with 28 atoms in the primitive cell, and ended within 0.03 Å of the higher symmetry of space group Pnma."], "on_the_method": {"known_error": "In our tests on 35 oxides of early transition metals to which it gave over 4 eV, HSE06's gap was always wider than the measured one, mostly an edge of absorption, by 1.0 eV on average."}}, "run_times": {"this_property": ["HSE06 single point with band energies, 2 runs (28 atoms): 14 s (12 k-points, bands at 1 k-point) and 22 s (18 k-points, bands at 3 k-points) on 16 vCPUs (AMD EPYC).", "HSE06+SOC single point with band energies (28 atoms, 12 k-points, bands at 1 k-point): 1.9 min on 32 vCPUs (AMD EPYC).", "Together these used 70 vCPU-minutes."]}}